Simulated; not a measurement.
{"formula": "CsGaS3", "space_group": "P2_1/c", "property": "electronic permittivity and Born charges", "method": {"name": "HSE06 perturbation theory, with the ions held, on the structure from r²SCAN+rVV10", "program": "dft", "known_error": "In our tests of HSE06 on 19 crystals without moments, the electronic permittivity was typically 2% from the measured one, and at worst 35% too low."}, "notes": ["The indices and the reflectance, at normal incidence, hold well below the gap and above the vibrations, and the polarisability is by Clausius and Mossotti's relation. A single permittivity is a mean over directions, and the single index and the reflectance follow from the mean electronic permittivity. The principal indices are listed lowest first, and the birefringence is their spread.", "Tensors have x along a and y in the plane of a and b, and a Born tensor is that of the atom at its site's listed position, with a row for each direction of the field. An element's sites are numbered in the structure's order.", "The structure's stability wasn't tested in HSE06.", "The remaining notes are on the crystal's structure and ground state.", "The gap in r²SCAN+rVV10 is typically 20 to 30% too narrow, by our tests."], "structure": {"cell": {"a": 7.489, "b": 12.443, "c": 6.373, "beta": 107.95}, "sites": [["Cs", "4e", 0.2444, 0.0829, 0.2112], ["Ga", "4e", 0.3136, 0.7278, 0.3623], ["S", "4e", 0.0554, 0.6733, 0.8678], ["S", "4e", 0.1977, 0.5818, 0.1453], ["S", "4e", 0.4882, 0.6724, 0.6992]], "relaxed_in": "r²SCAN+rVV10", "starting_structure": "a calculated one from the Materials Project"}, "values": {"electronic_permittivity": 3.79, "refractive_index": 1.95, "principal_refractive_indices": [1.861, 1.912, 2.062], "birefringence": 0.201, "reflectance_below_the_gap": 0.103, "electronic_polarisability_Å3_per_formula_unit": 16.3, "electronic_permittivity_tensor": [[3.48, 0, -0.12], [0, 3.66, 0], [-0.12, 0, 4.23]], "born_charges_e": [{"site": "Cs", "mean": 1.43, "tensor": [[1.43, 0.06, -0.02], [0.05, 1.5, -0.07], [-0.02, -0.08, 1.36]]}, {"site": "Ga", "mean": 2.15, "tensor": [[1.82, 0.1, -0.32], [-0.12, 1.71, 0.03], [-0.69, 0.13, 2.94]]}, {"site": "S1", "mean": -0.92, "tensor": [[-1.06, -0.16, -0.05], [-0.23, -0.87, -0.15], [0.28, 0, -0.83]]}, {"site": "S2", "mean": -0.95, "tensor": [[-0.75, -0.12, 0.09], [-0.13, -1.02, -0.31], [0.06, -0.42, -1.08]]}, {"site": "S3", "mean": -1.71, "tensor": [[-1.43, 0.31, 0.3], [0.2, -1.31, 0.02], [0.37, -0.02, -2.38]]}]}, "ground_state": {"method": "r²SCAN+rVV10", "program": "dft", "energy_above_hull_meV_per_atom": 13, "magnetic_order": "none"}, "run_times": {"this_property": ["HSE06 single point (20 atoms, 12 k-points): 18 s on 16 vCPUs (AMD EPYC).", "HSE06 DFPT permittivity and Born charges with their ground state (20 atoms, 12 k-points, further k-points of its own for the field's response): 75 s on 32 vCPUs (AMD EPYC).", "Together these used 45 vCPU-minutes."]}}